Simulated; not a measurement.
{"formula": "Na3BiO(OH)4·2H2O", "space_group": "P-1", "property": "Bader charges", "method": {"name": "r²SCAN+rVV10, with Bader's analysis of the density", "program": "our DFT code", "known_error": "In our tests on over 100 crystals, our DFT code's and VASP's mean charges of an element differed by 0.01 e in the median, and by about 0.3 e at most, in perchlorates, where our DFT code's match a calculation with all the electrons."}, "notes": ["Sites are numbered by element in the order of the structure's list, and are given only where an element's atoms differ by 0.05 e or more.", "A Bader charge is not an oxidation state: in a salt it's usually smaller, and in an alloy it also counts how the atoms share the space.", "Our own script averages the atoms' charges, and gives any maximum of the density on a bond between two like atoms of a non-metal or metalloid to those atoms.", "The values leave out spin–orbit coupling.", "The remaining notes are on the crystal's structure and ground state.", "Without spin–orbit coupling, a wide gap in r²SCAN+rVV10 of an oxide of Bi is typically within about 10% of the measured edge of absorption.", "With spin–orbit coupling a gap in r²SCAN+rVV10 is usually too narrow, so it needn't be nearer the real one than the gap without."], "values": {"mean_charges_e": {"Na": 0.87, "Bi": 1.85, "O": -1.31, "H": 0.59}, "charges_of_unlike_sites_e": {"H1": 0.64, "H2": 0.55, "H3": 0.63, "H4": 0.54, "H5": 0.62, "H6": 0.62, "H7": 0.55, "H8": 0.56}, "mean_basin_volumes_Å3": {"Na": 7.9, "Bi": 21.9, "O": 16.9, "H": 2.1}}, "structure": {"cell": {"a": 6.748, "b": 7.412, "c": 8.024, "alpha": 90.73, "beta": 92.54, "gamma": 115.79}, "sites": [["Na", "2i", 0.0501, 0.3757, 0.3705], ["Na", "2i", 0.2069, 0.1154, 0.633], ["Na", "2i", 0.3075, 0.8616, 0.3584], ["Bi", "2i", 0.4644, 0.6109, 0.6796], ["O", "2i", 0.0886, 0.3772, 0.6565], ["O", "2i", 0.1297, 0.3889, 0.084], ["O", "2i", 0.1808, 0.1206, 0.3502], ["O", "2i", 0.255, 0.799, 0.0655], ["O", "2i", 0.257, 0.1195, 0.924], ["O", "2i", 0.3305, 0.8581, 0.6597], ["O", "2i", 0.431, 0.6226, 0.4217], ["H", "2i", -0.027, 0.3236, 0.0358], ["H", "2i", 0.0492, 0.352, 0.7712], ["H", "2i", 0.2482, 0.004, 0.9931], ["H", "2i", 0.1273, 0.0873, 0.2351], ["H", "2i", 0.1825, 0.5354, 0.0751], ["H", "2i", 0.2218, 0.2126, 0.9894], ["H", "2i", 0.3224, 0.8821, 0.7776], ["H", "2i", 0.404, 0.8161, 0.0514]], "relaxed_in": "r²SCAN+rVV10", "starting_structure": "a measured one from the Crystallography Open Database"}, "ground_state": {"method": "r²SCAN+rVV10", "program": "our DFT code", "energy_above_hull_meV_per_atom": 0, "magnetic_order": "none"}, "notes_on_the_results": {"notes": ["The remaining notes are on the crystal's structure and ground state.", "Its volume ends 6% smaller than in the measured structure from which it began. The calculation leaves out thermal and zero-point expansion."]}, "run_times": {"this_property": ["Our DFT code, r²SCAN+rVV10 single point with Bader charges (38 atoms, 120 k-points): 28 s on 16 vCPUs (AMD EPYC)."]}}